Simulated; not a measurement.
{"property": "XPS core-level shifts at a defect", "host": "bulk hexagonal BN", "formula": "BN", "space_group": "P6_3/mmc", "defect": "C on a site of B", "symbol": "C_B(+1)", "charge": 1, "series": ["Core-level shifts of C in bulk hexagonal BN", "Core-level shifts of the host's atoms around a guest on a site of B in bulk hexagonal BN"], "method": "Every value is calculated by DFT, and not measured, in the plane-wave PAW program VASP 6.6.1. The cell has 168 sites, on the measured lattice (Wyckoff, Crystal Structures, volume 1, 1963), with one mean-value k-point, a cutoff of 410 eV and the PAW files B_GW, C and N. The start is the lowest state of this charge in an earlier search of many sites, shapes and spins, in r²SCAN and HSE06. Its relaxation is in the meta-GGA r²SCAN, as a closed shell. That state's bonds, charges and core levels are used to choose at most three atoms, within 5.5 Å of the defect. On that structure, r²SCAN, the screened hybrid HSE06 and the GGA PBEsol give each one's binding energy as the difference of two total energies (ΔSCF), without and with a whole core hole. Its electron leaves the cell, the valence electrons relax, and the atoms and the other core electrons are held. The hole has no spin, and there is no spin–orbit coupling. Such an energy holds a constant of the PAW file, so only its shift is given, from a reference in the same supercell. Our own code aligns each cell with the perfect one by its far atoms' core levels, and takes out the potential of a charged defect's images, as Kumagai and Oba's point charges (Phys. Rev. B 89, 195205) in the crystal's calculated static permittivity. Bader charges are from critic2, with the smooth valence density summed in the whole density's basins, so they can differ from all-electron ones. The warm-ups start from neutral atoms' density, which in a charged cell draws a harmless warning from VASP's mixer (BRMIX).", "definitions": "A positive shift is to a higher binding energy. It's that between two peaks of one sample, with one Fermi level, in the limit of few defects. A defect that moves the Fermi level also moves all the peaks together, which isn't counted. A charged defect's own potential is counted, with no screening by free carriers or by a nearby defect of the other sign. The initial-state part is from the Kohn–Sham core level in the ground state, and the screening part is the rest, which is negative where the electrons screen the hole better than at the reference. The final state is the one that an SCF with a closed shell reached, and there are no satellites, widths or intensities. Few atoms lie beside a dilute defect, so a shift doesn't show that its peak could be seen. A small v is a vacancy.", "lab_check": "This method missed its lab check, whose mark was a mean miss of 25%. On 36 shifts of a host's atom with one or two known bonds changed, r²SCAN's mean miss was 0.63 eV, or 56% of the measured shifts' mean size (59% in HSE06 and 52% in PBEsol). Of the 34 that were measured at 0.3 eV or more, it gave 33 the right sign and 1 almost no shift, but it gave the smaller shift of Si–H in silicon the wrong sign. All are lines of O, C, Si, Ge or As, so no metal's line was checked, and none was measured at a lone defect in a bulk crystal. They are of the same bond at a surface, at an interface or in a film, where its strain, screening and charge differ. Our shift was too large in 13 of the 14 where our defect was charged (mostly O–H), and too small in 15 of the 22 where it was neutral. On 6 shifts between two forms of a guest, mostly in heavily doped or implanted samples, r²SCAN's mean miss was 2.55 eV (89%), with every sign right. Most of that miss is from two shifts in SiO₂ between forms of opposite charge, which it made about 2.5 times too large.", "known_error": "In our tests in r²SCAN, a cell about twice as large moved 35 shifts at 16 charged defects by a mean 0.02 eV (1.5% of their mean size) and at most 0.08, and 12 shifts at 6 neutral ones by a mean 0.04 eV (6%) and at most 0.15, at a deep defect in silicon. A cutoff of 600 eV with harder PAW files for the light elements moved 20 shifts by a mean 0.01 eV (0.7%). Like atoms' core levels in the perfect cells differ by up to 0.04 eV, and mostly by under 0.01, so a shift of under 0.1 eV means little. Searching 61 defects again, with three times the random moves, found a lower state at 7 of their 183 stable charges (4%).", "notes": ["In our test on one pair of gas molecules, the frozen core of this PAW file for B made the B 1s shift 7% larger than all-electron ΔSCF's in PySCF."], "lines": [{"line": "C 1s", "atom": "C1", "which": "the defect's own C", "neighbours_in_r²SCAN": "3 N at 1.37 Å", "Bader_charge_in_r²SCAN_e": 1.65, "against": "the line of C_N(-1) in the same crystal", "shift_eV": {"r²SCAN": 10.32, "HSE06": 10.66, "PBEsol": 9.73}, "agreement_between_methods": "The three methods agree on the sign. They span 0.93 eV, or 9% of their mean size.", "parts_in_r²SCAN_eV": {"initial_state": 10.29, "screening": 0.03}, "alignment_and_images_included_in_r²SCAN_eV": 1.37, "reference_sites_in_r²SCAN": [{"neighbours": "3 B at 1.46 Å", "Bader_charge_e": -2.5}]}, {"line": "N 1s", "atom": "N2", "which": "the N whose bonds the defect changes most, or one of several such, which is on or near a site of its own, 1.4 Å from the nearest part of the defect", "neighbours_in_r²SCAN": "1 C at 1.37 Å and 2 B at 1.49 Å", "Bader_charge_in_r²SCAN_e": -1.81, "against": "the line of N in the perfect crystal", "shift_eV": {"r²SCAN": 2.63, "HSE06": 2.67, "PBEsol": 2.52}, "agreement_between_methods": "The three methods agree on the sign. They span 0.15 eV, or 6% of their mean size.", "parts_in_r²SCAN_eV": {"initial_state": 2.78, "screening": -0.15}, "alignment_and_images_included_in_r²SCAN_eV": 0.67, "reference_sites_in_r²SCAN": [{"neighbours": "3 B at 1.45 Å", "Bader_charge_e": -2.22}]}, {"line": "B 1s", "atom": "B9", "which": "of the B at and around the defect, the one with the largest initial-state shift, which is on or near a site of its own, 2.5 Å from the nearest part of the defect", "neighbours_in_r²SCAN": "3 N at 1.42 to 1.49 Å", "Bader_charge_in_r²SCAN_e": 2.22, "against": "the line of B in the perfect crystal", "shift_eV": {"r²SCAN": 1.4, "HSE06": 1.43, "PBEsol": 1.35}, "agreement_between_methods": "The three methods agree on the sign. They span 0.08 eV, or 6% of their mean size.", "parts_in_r²SCAN_eV": {"initial_state": 1.43, "screening": -0.03}, "alignment_and_images_included_in_r²SCAN_eV": 0.66, "reference_sites_in_r²SCAN": [{"neighbours": "3 N at 1.45 Å", "Bader_charge_e": 2.22}]}], "structure_in_r²SCAN": {"shape": "One C lies on a 3-fold site of B, with 3 N at 1.37 Å.", "largest_force_eV_per_Å": 0.02, "triplet_above_the_closed_shell_at_this_structure_and_k_point_eV": 3.75, "nearest_and_most_shifted_atoms": {"columns": "atom, x, y and z (Å from the defect's middle), Bader charge (e), and initial-state shift (eV; B 1s, C 1s and N 1s) from its own site in the perfect crystal, or for one of the defect's own atoms from its reference", "rows": ["C1 0.000 0.000 0.000 +1.65 +10.29", "N2 1.187 -0.686 0.000 -1.81 +2.78", "N3 -1.187 -0.686 0.000 -1.81 +2.78", "N4 0.000 1.371 0.000 -1.81 +2.78", "B5 -2.499 0.021 0.000 +2.22 +1.43", "B6 2.499 0.022 -0.001 +2.22 +1.43", "B7 1.267 2.154 0.000 +2.22 +1.43", "B8 1.231 -2.175 -0.001 +2.22 +1.43", "B9 -1.267 2.155 0.000 +2.22 +1.43", "B10 -1.232 -2.175 -0.001 +2.22 +1.43", "N11 -2.503 1.447 0.000 -2.21 +1.13", "N12 2.503 1.447 -0.001 -2.21 +1.13", "N13 0.000 -2.894 -0.001 -2.21 +1.14", "N14 -0.003 -0.026 3.327 -2.22 +0.57", "N15 -0.003 -0.026 -3.332 -2.22 +0.57", "B16 -0.003 1.420 3.336 +2.22 +0.52"]}, "references": {"C_N(-1)": "One C lies on a 3-fold site of N, with 3 B at 1.46 Å."}, "primitive_cell_Å": ["2.5040 0.0000 0.0000", "-1.2520 2.1685 0.0000", "0.0000 0.0000 6.6610"], "supercell_matrix": [[-2, 3, -1], [-2, 3, 1], [5, 3, -1]], "nearest_image_Å": 12.8}, "run_times": ["r²SCAN relaxation in VASP, with core levels and a triplet's single point, 2 runs (168 atoms): 251 to 270 s each on 16 vCPUs (AMD EPYC).", "r²SCAN relaxation of the perfect cell in VASP, with core levels (168 atoms): 107 s on 16 vCPUs (AMD EPYC).", "r²SCAN single point in VASP, and its Bader charges in critic2, 3 runs (168 atoms): 135 to 213 s each on 16 vCPUs (AMD EPYC).", "r²SCAN single points without a core hole and with each, in VASP, from a semilocal warm-up, 4 runs (168 atoms): 329 to 500 s each on 16 vCPUs (AMD EPYC, Intel Xeon).", "HSE06 single point without a core hole, in VASP, from a semilocal warm-up, 3 runs (168 atoms): 433 to 569 s each on 16 vCPUs (AMD EPYC, Intel Xeon).", "HSE06 single point with a core hole, in VASP, from a semilocal warm-up, 6 runs (168 atoms): 361 to 679 s each on 16 vCPUs (AMD EPYC, Intel Xeon).", "PBEsol single points without a core hole and with each, in VASP, from a semilocal warm-up, 4 runs (168 atoms): 134 to 305 s each on 16 vCPUs (AMD EPYC).", "PBEsol single point without a core hole, in VASP, from a semilocal warm-up (168 atoms): 57 s on 16 vCPUs (AMD EPYC)."]}